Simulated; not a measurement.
{"formula": "C13H11ClO4", "space_group": "P-1", "property": "effective masses", "method": {"name": "r²SCAN+rVV10 without spin–orbit coupling or phonons, as the bare bands' conductivity masses, averaged over each edge's carriers at 300 K", "program": "The DFT code and BoltzTraP2 26.3.1"}, "notes": ["A carrier's mass is the harmonic mean over directions.", "The distance to the next band is the least at one k-point, among the states within 0.1 eV of the edge.", "Values are capped at 50 mₑ. A heavier mass is only rough, and the interpolation's noise can make it far too light.", "Coordinates of k are in the reciprocal axes of the conventional cell.", "The remaining notes are on the crystal's structure and ground state.", "In a crystal of molecules, the gap in r²SCAN+rVV10 was typically 35 to 45% narrower than by G₀W₀ in our tests."], "structure": {"cell": {"a": 3.948, "b": 10.6, "c": 13.647, "alpha": 96.12, "beta": 93.31, "gamma": 98.14}, "sites": [["C", "2i", 0.013, 0.1788, 0.1849], ["C", "2i", 0.0287, 0.7175, 0.9614], ["C", "2i", 0.0173, 0.7732, 0.2296], ["C", "2i", 0.0632, 0.1805, 0.0858], ["C", "2i", 0.0923, 0.7923, 0.4879], ["C", "2i", 0.0861, 0.8178, 0.5983], ["C", "2i", 0.1216, 0.8015, 0.1302], ["C", "2i", 0.13, 0.7231, 0.7616], ["C", "2i", 0.1684, 0.6188, 0.9122], ["C", "2i", 0.1882, 0.7165, 0.658], ["C", "2i", 0.2192, 0.6232, 0.8128], ["C", "2i", 0.3269, 0.6162, 0.6147], ["C", "2i", 0.4284, 0.5178, 0.6699], ["H", "2i", 0.004, 0.8714, 0.454], ["H", "2i", 0.0804, 0.2958, 0.5397], ["H", "2i", 0.065, 0.8611, 0.2802], ["H", "2i", 0.0875, 0.1, 0.2212], ["H", "2i", 0.1639, 0.1603, 0.3817], ["H", "2i", 0.1797, 0.106, 0.0459], ["H", "2i", 0.1694, 0.7036, 0.2567], ["H", "2i", 0.2509, 0.2694, 0.7732], ["H", "2i", 0.2391, 0.5401, 0.9493], ["H", "2i", 0.3477, 0.7821, 0.465], ["H", "2i", 0.3689, 0.6052, 0.5367], ["O", "2i", 0.0384, 0.2931, 0.9413], ["O", "2i", 0.3245, 0.8899, 0.1115], ["O", "2i", 0.365, 0.5254, 0.7681], ["O", "2i", 0.4312, 0.5714, 0.3623], ["Cl", "2i", 0.3685, 0.9691, 0.6413]], "relaxed_in": "r²SCAN+rVV10", "starting_structure": "a measured one from the Crystallography Open Database"}, "values": {"electron_mass_mₑ": 3.4, "electron_masses_by_direction_mₑ": {"along a": 1.4, "at 4° from the normal to the ac plane": 7.7, "at 3° from the normal to the ab plane": 27}, "electron_density_of_states_mass_mₑ": 3.2, "effective_density_of_conduction_states_at_300_K_per_cm3": 1.5e+20, "conduction_bottom_at": "zone-boundary point k = (0, 0.5, 0)", "distance_to_the_next_conduction_band_eV": 0.03, "hole_mass_mₑ": 5.9, "hole_masses_by_direction_mₑ": {"along a": 2.0, "at 19° from the normal to the ab plane": "over 50", "at 20° from b": "over 50"}, "hole_density_of_states_mass_mₑ": 8.1, "effective_density_of_valence_states_at_300_K_per_cm3": 5.8e+20, "valence_top_at": "zone-boundary point k = (−0.5, 0.5, 0.5)", "distance_to_the_next_valence_band_eV": 0.0}, "ground_state": {"method": "r²SCAN+rVV10", "program": "dft", "energy_above_hull_meV_per_atom": 222, "magnetic_order": "none"}, "notes_on_the_results": {"notes": ["Holes, whose edge lies at the zone-boundary point k = (−0.5, 0.5, 0.5): 2.02 mₑ along a, 97 at 19° from the normal to the ab plane and 720 at 20° from b, with a harmonic mean of 5.93. Their density-of-states mass, with all bands and valleys, is 8.14 mₑ. At the edge's own wavevector, the next band lies 0.02 eV lower. Among the states within 0.1 eV of the edge, that vertical distance falls to zero.", "The remaining notes are on the crystal's structure and ground state.", "Its volume ends 6% smaller than in the measured structure from which it began. The calculation leaves out thermal and zero-point expansion."], "on_the_method": {"known_error": "We have no test on crystals of molecules or on bands as narrow as its electrons' and holes', whose masses depend strongly on the functional, and whose real carriers often hop as small polarons."}}, "run_times": {"this_property": ["r²SCAN+rVV10 single point with band energies, 4 runs (58 atoms, 20 k-points): from 20 s (bands at 58 k-points) to 86 s (bands at 320 k-points) on 16 vCPUs (Intel Xeon), summing to 4.0 min.", "BoltzTraP2, band interpolation and Boltzmann transport (58 atoms, 4 bands, 260 irreducible k-points): 2 s on 4 vCPUs (AMD EPYC).", "Together these used 64 vCPU-minutes."]}}